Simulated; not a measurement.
{"formula": "CuAu2Br6", "space_group": "P2_1/c", "property": "Bader charges", "method": {"name": "r²SCAN+rVV10, with Bader's analysis of the density", "program": "our DFT code", "known_error": "In our tests on over 100 crystals, our DFT code's and VASP's mean charges of an element differed by 0.01 e in the median, and by about 0.3 e at most, in perchlorates, where our DFT code's match a calculation with all the electrons."}, "notes": ["Sites are numbered by element in the order of the structure's list, and are given only where an element's atoms differ by 0.05 e or more.", "A Bader charge is not an oxidation state: in a salt it's usually smaller, and in an alloy it also counts how the atoms share the space.", "Our own script averages the atoms' charges, and gives any maximum of the density on a bond between two like atoms of a non-metal or metalloid to those atoms.", "Electrons between the atoms, as in an electride, count as an atom's unless the density has a maximum there.", "The values leave out spin–orbit coupling.", "The remaining notes are on the crystal's structure and ground state.", "r²SCAN binds monovalent Cu in halides too weakly against divalent Cu and the metal, by 0.3 to 0.5 eV for each Cu atom in our tests against measurement. So it makes the real CuCl, CuBr and CuI unstable, and halides with less Cu too stable.", "Without a U, r²SCAN+rVV10 can turn an insulating oxide or halide with moments into a metal.", "r²SCAN+rVV10 can give a metal moments that are too large, or that the real one lacks, and can choose the wrong order."], "caution": "The crystal's structure or ground state is in some doubt; see the notes after the results.", "values": {"mean_charges_e": {"Cu": 0.81, "Au": 0.45, "Br": -0.29}, "charges_of_unlike_sites_e": {"Br1": -0.3, "Br2": -0.31, "Br3": -0.25}, "mean_basin_volumes_Å3": {"Cu": 12.7, "Au": 22.7, "Br": 30.7}}, "structure": {"cell": {"a": 6.436, "b": 6.811, "c": 12.044, "beta": 113.55}, "sites": [["Cu", "2a", 0, 0, 0], ["Au", "4e", 0.3284, 0.1375, 0.8308], ["Br", "4e", 0.1028, 0.1926, 0.4351], ["Br", "4e", 0.2164, 0.677, 0.4091], ["Br", "4e", 0.4235, 0.0365, 0.2619]], "relaxed_in": "r²SCAN+rVV10", "starting_structure": "a calculated one from the Alexandria database"}, "ground_state": {"method": "r²SCAN+rVV10", "program": "our DFT code", "energy_above_hull_meV_per_atom": 23, "magnetic_order": "antiferromagnetic", "kind_of_order_is_decided_in_this_method": false}, "notes_on_the_results": {"notes": ["The remaining notes are on the crystal's structure and ground state.", "The magnetic order is undecided, since the lowest states are too close to rank with confidence."]}, "run_times": {"this_property": ["Our DFT code, r²SCAN+rVV10 single point with Bader charges (18 atoms, 192 k-points, spin-polarised): 4.5 min on 16 vCPUs (Intel Xeon)."]}}